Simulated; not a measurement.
{"formula": "CaIrSi2", "space_group": "Cmcm", "property": "Bader charges", "method": {"name": "r²SCAN, with Bader's analysis of the density", "program": "our DFT code", "known_error": "In our tests on over 100 crystals, our DFT code's and VASP's mean charges of an element differed by 0.01 e in the median, and by about 0.3 e at most, in perchlorates, where our DFT code's match a calculation with all the electrons."}, "notes": ["A Bader charge is not an oxidation state: in a salt it's usually smaller, and in an alloy it also counts how the atoms share the space.", "Our own script averages the atoms' charges, and gives any maximum of the density on a bond between two like atoms of a non-metal or metalloid to those atoms.", "Electrons between the atoms, as in an electride, count as an atom's unless the density has a maximum there.", "The values leave out spin–orbit coupling."], "caution": "The crystal's structure or ground state is in some doubt; see the notes after the results.", "values": {"mean_charges_e": {"Ca": 1.39, "Ir": -2.28, "Si": 0.45}, "mean_basin_volumes_Å3": {"Ca": 13.5, "Ir": 25.5, "Si": 17.0}}, "structure": {"cell": {"a": 3.989, "b": 10.813, "c": 6.76}, "sites": [["Ca", "4c", 0, 0.0604, 0.25], ["Ir", "4c", 0, 0.7875, 0.25], ["Si", "8f", 0, 0.3331, 0.0538]], "relaxed_in": "r²SCAN", "starting_structure": "a calculated one from the Alexandria database"}, "ground_state": {"method": "r²SCAN", "program": "our DFT code", "energy_above_hull_meV_per_atom": 75, "magnetic_order": "none"}, "notes_on_the_results": {"notes": ["The remaining notes are on the crystal's structure and ground state.", "Another structure of this formula, one from OQMD in space group Cmcm too but with its atoms arranged differently, lies 56 meV per atom below the crystal."]}, "run_times": {"this_property": ["Our DFT code, r²SCAN single point with Bader charges (8 atoms, 600 k-points): 16 s on 4 vCPUs (AMD EPYC)."]}}